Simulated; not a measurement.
{"formula": "Ca5Co3Si4O16", "space_group": "P-1", "property": "relaxed structure and formation energy", "method": {"name": "r²SCAN+U (U = 2.3 eV on Co)", "program": "dft", "known_error": "On oxides and halides with a U in our tests, it missed measured formation enthalpies by 0.03 eV per atom and volumes by 1% on average. Its competing phases and elements may have used any of our builds. Put on one zero, their energies agreed within 0.13 meV per atom in nine of ten, but about one magnetic run in fifty ended in another state."}, "notes": ["A learned potential took the relaxation's first steps, and DFT finished it. No distortion of lower symmetry was looked for, except any that an order of spins or orbitals brings, so the crystal may be unstable against one.", "The hull is built from a list of measured and predicted phases of these elements, in the same method. Most of those were relaxed by a learned potential and then loosely by DFT, which in a few left the potential's cell as it was.", "The energies of the metals with a U, and of O₂, F₂ and Cl₂, each have a shift that is fitted to measured formation enthalpies.", "A label such as Ca1 counts that element's sites, in the structure's order.", "The formation energy is relative to fcc Ca, Co's fitted energy, diamond Si and O₂'s fitted energy.", "Our list of phases has no other structure of this formula, so none was compared.", "The relaxed crystal is itself among the listed phases, one from the Materials Project.", "In our tests on oxides, the gap in r²SCAN with a U missed measured ones by 0.5 eV on average, and was about as often too wide as too narrow.", "r²SCAN+U can choose the wrong magnetic order, or give one to a crystal that really has none."], "caution": "Some of these results are doubtful; see the notes after them.", "structure": {"cell": {"a": 4.889, "b": 6.479, "c": 11.151, "alpha": 88.94, "beta": 89.1, "gamma": 89.34}, "sites": [["Ca", "1a", 0, 0, 0], ["Ca", "2i", 0.0204, 0.743, 0.7189], ["Ca", "2i", 0.4822, 0.7529, 0.2269], ["Co", "1c", 0, 0.5, 0], ["Co", "1f", 0.5, 0, 0.5], ["Co", "1h", 0.5, 0.5, 0.5], ["Si", "2i", 0.087, 0.2484, 0.5808], ["Si", "2i", 0.4199, 0.2684, 0.09], ["O", "2i", 0.2185, 0.4482, 0.6464], ["O", "2i", 0.2173, 0.0451, 0.6493], ["O", "2i", 0.246, 0.7499, 0.4241], ["O", "2i", 0.2473, 0.2499, 0.449], ["O", "2i", 0.2484, 0.73, 0.9116], ["O", "2i", 0.2701, 0.4659, 0.1544], ["O", "2i", 0.2863, 0.2682, 0.9548], ["O", "2i", 0.2977, 0.0618, 0.1583]], "relaxed_in": "r²SCAN+U (U = 2.3 eV on Co)", "before_relaxation": {"source": "a calculated one from the Materials Project", "space_group": "P-1", "cell": {"a": 4.942, "b": 6.538, "c": 11.27, "alpha": 88.43, "beta": 89.26, "gamma": 88.98}, "sites": [["Ca", "1a", 0, 0, 0], ["Ca", "2i", 0.0191, 0.7465, 0.7201], ["Ca", "2i", 0.4794, 0.7467, 0.226], ["Co", "1c", 0, 0.5, 0], ["Co", "1f", 0.5, 0, 0.5], ["Co", "1h", 0.5, 0.5, 0.5], ["Si", "2i", 0.0891, 0.2511, 0.5822], ["Si", "2i", 0.4188, 0.2661, 0.0877], ["O", "2i", 0.2193, 0.4507, 0.647], ["O", "2i", 0.2224, 0.0457, 0.6501], ["O", "2i", 0.2442, 0.7466, 0.4211], ["O", "2i", 0.2464, 0.2517, 0.4497], ["O", "2i", 0.2507, 0.733, 0.9135], ["O", "2i", 0.2668, 0.4619, 0.1525], ["O", "2i", 0.2824, 0.2692, 0.9525], ["O", "2i", 0.2984, 0.0582, 0.1566]]}}, "values": {"formation_energy_eV_per_atom": -2.926, "energy_above_hull_meV_per_atom": 0, "band_gap_eV": 3.48, "gap_is_direct": false, "least_direct_gap_eV": 3.64, "density_g_per_cm3": 3.51, "volume_Å3_per_atom": 12.61, "magnetic_order": "ferromagnetic", "kind_of_order_is_decided_in_this_method": false, "net_moment_μB_per_formula_unit": 9.0, "dimensions_of_bonding": 3, "is_polar": false, "nearest_neighbours_Å": {"Si–O": 1.62, "Co–O": 2.1, "Ca–O": 2.29}, "neighbours": {"Ca1": "6 O (2 at 2.29, 2 at 2.34 and 2 at 2.35 Å) [CaO₆ octahedron, angles 69 to 111°]", "Ca2 and Ca3": "6 O at 2.29 to 2.47 Å [CaO₆ octahedron, angles 65 to 115°]", "Co1, Co2 and Co3": "6 O at 2.10 to 2.24 Å [CoO₆ octahedron, angles 74 to 106°]", "Si1 and Si2": "4 O at 1.62 to 1.65 Å [SiO₄ tetrahedron, angles 102 to 116°]", "O1, O2, O5, O6 and O7": "1 Si at 1.62 to 1.65 Å, 1 Co at 2.10 to 2.19 Å and 2 Ca at 2.29 to 2.44 Å", "O3 and O4": "1 Si at 1.63 to 1.65 Å, 2 Co at 2.10 to 2.24 Å and 1 Ca at 2.30 to 2.47 Å", "O8": "1 Si at 1.64 Å and 3 Ca (1 at 2.31, 1 at 2.35 and 1 at 2.42 Å)"}, "shortest_distances_of_other_pairs_Å": {"Co–Si": 2.72, "Ca–Si": 2.91, "Ca–Co": 3.24, "Co–Co": 3.24, "Ca–Ca": 3.58, "Si–Si": 3.66}, "lowest_mixture_of_other_formulas": [{"formula": "CaSiO3", "space_group": "P-1", "share_of_atoms": 0.417, "formation_energy_eV_per_atom": -3.365, "structure_is_from": "the Materials Project"}, {"formula": "Ca8Si5O18", "space_group": "Pbcn", "share_of_atoms": 0.369, "formation_energy_eV_per_atom": -3.398, "structure_is_from": "the Materials Project"}, {"formula": "CoO", "space_group": "P6_3mc", "share_of_atoms": 0.214, "formation_energy_eV_per_atom": -1.233, "structure_is_from": "the Materials Project"}], "energy_above_that_mixture_meV_per_atom": -6}, "notes_on_the_results": {"notes": ["Another state ties with parallel spins, which are shown by convention.", "Through its 6 O, Ca1 shares edges with 2 Ca, 2 Co and 2 Si, and corners with 4 Ca (Ca–O–Ca 110 to 115°) and 2 Si. Through its 6 O, Ca2 shares edges with 1 Ca, 1 Co and 1 Si, and corners with 4 Ca (Ca–O–Ca 119 to 122°), 4 Co and 4 Si. Through its 6 O, Ca3 shares edges with 2 Co and 1 Si, and corners with 6 Ca (Ca–O–Ca 110 to 122°), 2 Co and 4 Si. Through its 6 O, Co1 shares edges with 4 Ca and 2 Si, and corners with 4 Ca and 2 Si. Through their 6 O, Co2 and Co3 each share edges with 2 Ca, 2 Co and 2 Si, and corners with 4 Ca and 2 Si. Through its 4 O, Si1 shares edges with 1 Ca and 2 Co, and corners with 4 Ca and 2 Co. Through its 4 O, Si2 shares edges with 2 Ca and 1 Co, and corners with 5 Ca and 1 Co.", "The CoO in the mixture lies 4 meV per atom below its usual form, which is in space group Fm-3m (COD 1533087).", "The magnetic order is undecided, since the lowest states are too close to rank with confidence.", "The gap depends on the order: in r²SCAN+U and on the same k-points, another state, with opposed spins and no net moment, has a gap that is 0.10 eV wider.", "Occupations of the d shells' natural orbitals, out of 1 for each spin, with U = 2.3 eV on Co: Co1, majority 1.00 × 4, 0.99 and minority 1.00, 0.99, 0.13, 0.11, 0.03; Co2, majority 1.00 × 4, 0.99 and minority 1.00, 0.99, 0.13, 0.10, 0.03; Co3, majority 1.00 × 5 and minority 1.00, 0.99, 0.12, 0.10, 0.03.", "The electrons with a U may settle in several states, and this is the lowest that a search found in this cell.", "The band gap runs from the top of the valence bands at Γ in the majority spin to the bottom of the conduction bands at Γ in the other. The least direct gap within one spin lies at a point near k = (0.5, 0.4, −0.17). Here k is in the reciprocal axes of the conventional cell."]}, "run_times": {"relaxation_and_ground_state": ["The learned potential PET-OMat, first guess at the structure, which DFT may not use (28 atoms): 9 s on 4 vCPUs (Intel Xeon).", "r²SCAN+U single point, 4 runs (28 atoms, spin-polarised): from 38 s (24 k-points) to 88 s (120 k-points) on 16 vCPUs, summing to 3.7 min.", "r²SCAN+U single point, 4 runs (28 atoms, spin-polarised): from 31 s to 49 s (both of those: 18 k-points, light settings) on 4 vCPUs (Intel Xeon), summing to 2.8 min.", "r²SCAN+U search for the lowest filling of the orbitals, 2 runs (28 atoms, 8 k-points, spin-polarised, light settings): 38 s to 1.9 min each on 4 vCPUs.", "r²SCAN+U relaxation (28 atoms, 24 k-points, spin-polarised, 5 steps): 40 s on 16 vCPUs (Intel Xeon).", "r²SCAN+U single point (28 atoms, 24 k-points, light settings): 25 s on 4 vCPUs (AMD EPYC).", "r²SCAN+U single point, 25 runs (spin-polarised): from 10 s (28 atoms, 30 k-points, light settings) to 68 s (56 atoms, 60 k-points) on 16 vCPUs (AMD EPYC), summing to 9.1 min.", "r²SCAN+U single point with band energies (28 atoms, 120 k-points, bands at 125 k-points, spin-polarised): 51 s on 16 vCPUs (AMD EPYC).", "r²SCAN+U single point with band energies (28 atoms, 120 k-points, bands at 45 k-points, spin-polarised): 4 s on one H100 GPU.", "Together these used 4.2 vCPU-hours and 4 s of an H100."]}}